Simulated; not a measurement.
{"formula": "SiB3", "space_group": "Imma", "property": "quasiparticle band gap", "method": {"name": "G₀W₀ from r²SCAN, without phonons or spin–orbit coupling", "program": "dft", "known_error": "In our tests on 44 semiconductors without heavy atoms, none an oxide, G₀W₀ from r²SCAN missed the measured band gap by 0.15 eV on average, and was more often too wide."}, "notes": ["Those differ slightly, which adds to the error of any difference between the runs, and can by itself fail a check.", "The DFT code gives the quasiparticle levels, and our own scripts extrapolate them in plane waves and k-points and interpolate them onto a denser mesh of k-points.", "Coordinates of k are in the reciprocal axes of the conventional cell."], "values": {"band_gap_eV": 2.24, "gap_type": "indirect, but nearly direct", "valence_top_at": "Γ", "conduction_bottom_at": "near k = (0, 0.44, 0)", "least_direct_gap_eV": 2.26, "least_direct_gap_at": "near k = (0, 0.33, 0)", "numerical_error_eV": 0.06, "quasiparticle_weight_at_valence_top": 0.78, "quasiparticle_weight_at_conduction_bottom": 0.78, "gap_between_the_same_states_in_r²SCAN_eV": 1.54, "gap_between_the_same_states_with_bare_exchange_eV": 7.5}, "measured": ["Measured: band gap 2.0 eV (diffuse reflectance)."], "structure": {"cell": {"a": 8.363, "b": 12.555, "c": 6.205}, "sites": [["Si", "8h", 0, 0.1545, 0.0025], ["Si", "8i", 0.2315, 0.25, 0.5637], ["B", "8h", 0, 0.0691, 0.7286], ["B", "8h", 0, 0.0744, 0.2764], ["B", "16j", 0.1107, 0.1126, 0.5027], ["B", "16j", 0.1749, 0.0016, 0.3447]], "relaxed_in": "r²SCAN", "starting_structure": "a calculated one from the Materials Project"}, "ground_state": {"method": "r²SCAN", "program": "dft", "energy_above_hull_meV_per_atom": 0, "band_gap_eV": 1.54, "magnetic_order": "none"}, "notes_on_the_results": {"notes": ["At their nearest, the two edges' k-points lie 0.22 Å⁻¹ apart.", "On 16 k-points, with the screening and the empty bands cut off at 100 eV, G₀W₀'s gap is an unconverged 2.06 eV. Extrapolating the mesh, from 9 and 16 points, changes that by +0.01 eV. Extrapolating the basis, by runs with harder PAW files and cutoffs of up to 260 eV on a coarser mesh, and by a remainder that is fitted to higher cutoffs in small cells, changes it by +0.18 eV. An edge lies between the mesh's points, where the correction is interpolated. The numerical error is about ±0.06 eV, mostly from the basis."]}, "run_times": {"this_property": ["G₀W₀@r²SCAN quasiparticle energies with their ground state, 3 runs (32 atoms, 792 bands, 100 eV screening cutoff): from 20 s (4 k-points) to 39 s (16 k-points) on 4 vCPUs (AMD EPYC), summing to 80 s.", "G₀W₀@r²SCAN quasiparticle energies with their ground state (32 atoms, 4 k-points, 848 bands, 105 eV screening cutoff): 2.5 min on 4 vCPUs (AMD EPYC).", "G₀W₀@r²SCAN quasiparticle energies with their ground state, 2 runs (32 atoms, 4 k-points): 2.5 min (1,620 bands, 165 eV screening cutoff) and 14 min (3,153 bands, 260 eV screening cutoff) on 16 vCPUs (AMD EPYC).", "r²SCAN single point with band energies (32 atoms, 32 k-points, bands at 4 k-points): 9 s on 4 vCPUs (AMD EPYC).", "Together these used 4.6 vCPU-hours."]}}